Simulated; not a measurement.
{"formula": "Tm6Ni2Sn", "space_group": "Immm", "property": "optical response and colour of a metal", "method": {"name": "r²SCAN", "program": "our DFT code", "known_error": "In our tests on 21 metals, its reflectance near 633 nm missed the measured one by 4 percentage points in the median, but by 19 to 28 in copper, TiN and AuAl₂, and in an earlier test by 38 in VN."}, "notes": ["The spectrum is that of independent particles, without local fields or spin–orbit coupling. The free electrons' damping isn't calculated, but taken as 0.1 eV. The transitions between bands are smeared by 0.1 eV, and their lifetimes, which would smooth peaks and dips, are left out.", "A reflectance is a flat surface's at normal incidence, and the colour is that of its mirror reflection in daylight. They and ε are means over polarisations. The film is free-standing and has that mean ε, and the sunlight is AM1.5G. The sphere is far smaller than the wavelength, and a value for a range is a mean over photon energy.", "The 4f electrons of Tm are held in the core, so every transition from or to them is missing.", "The lowest plasmon is taken as the first energy at which ε₁ rises through zero with an ε₂ under 2, or under 5 if that zero is sharp. The strongest peak of energy loss can lie far higher. Over 8 eV ε₁ often grazes zero, so the plasmon can be many eV wide, and another zero could have counted. Its energy hasn't been tested against measurement.", "The remaining notes are on the crystal's structure and ground state.", "Tm is calculated as trivalent, with its 4f electrons held in the core, so their moment and levels are left out. Its PAW file is pslibrary's, regenerated with an added f projector that was set by agreement with VASP.", "The ground state's values with spin–orbit coupling are our DFT code's without it, plus the changes that VASP finds in r²SCAN, since our DFT code can't add it with our PAW files that hold 4f electrons in the core."], "values": {"unscreened_plasma_energy_of_free_electrons_eV": 1.59, "polarisation_of_plasmon_and_onset": "none, as they are those of the mean ε", "lowest_plasmon_eV": 13.65, "interband_onset_eV": null, "reflectance_percent": {"450 nm": 48, "550 nm": 52, "633 nm": 55, "650 nm": 55}, "permittivity_at_633_nm": {"ε1": -2.1, "ε2": 19}, "interband_ε2": {"0.5 eV": 77, "0.75 eV": 47, "1 eV": 38, "1.25 eV": 28, "1.5 eV": 23, "2 eV": 18, "3 eV": 13, "5 eV": 6.1}, "plasmonic_quality_−ε1/ε2_at_633_nm": 0.11, "colour_CIELAB": {"L*": 77, "a*": 1, "b*": 4, "C*": 4}, "sunlight_absorbed_by_an_opaque_piece_percent": 44, "daylight_through_a_10_nm_film_percent": 27, "width_of_hyperbolic_range_eV": 0.0, "absorption_of_a_small_sphere_in_water_um2_per_um3": {"400 to 700 nm": 17, "700 to 1350 nm": 5.7}, "mean_interband_ε2_from_800_to_2500_nm": 39}, "structure": {"cell": {"a": 9.157, "b": 9.498, "c": 9.933}, "sites": [["Tm", "8l", 0, 0.2925, 0.2301], ["Tm", "8m", 0.1916, 0, 0.1736], ["Tm", "8n", 0.2951, 0.3185, 0], ["Ni", "4g", 0, 0.1468, 0], ["Ni", "4i", 0, 0, 0.3738], ["Sn", "2b", 0, 0.5, 0.5], ["Sn", "2d", 0.5, 0, 0.5]], "relaxed_in": "r²SCAN", "starting_structure": "a calculated one from the Materials Project"}, "ground_state": {"method": "r²SCAN", "program": "our DFT code", "energy_above_hull_meV_per_atom": 29, "magnetic_order_without_4f_moments": "none"}, "notes_on_the_results": {"notes": ["The free electrons' plasma energy is 1.59 eV (1.6 along a, 1.5 along b and 1.6 along c). The mean ε₁ first rises through zero at 0.63 eV, but with an ε₂ of 57 that is too damped to count as a plasmon. The lowest zero that is sharp, or has little loss, is the plasmon at 13.65 eV.", "The mean ε₂ of the transitions between bands is already over 1 at 0.3 eV, the lowest energy that is looked at, so no onset is given. A clear window, in which it stays under 1 just above the plasmon, is looked for only where the plasmon lies under 5 eV.", "At 633 nm, by axis, ε is 2.3 + 17i along a, −0.97 + 18i along b and −7.6 + 23i along c. Depending on the polarisation, it reflects 48% along a, 53% along b and 63% along c, a contrast of 14 points by the unrounded values.", "The absorption of a small sphere of it in water has no strong, clear peak between 0.5 and 5 eV, but rises to 84 μm² per μm³ by 5 eV. The sphere's plasmon needs ε₁ near −3.5 and a small ε₂.", "From 1.14 eV to 2.77 eV, ε₁ is negative for one polarisation and positive for another, and that is the widest of several such stretches. But to count as hyperbolic it has to be larger in size than ε₂ in both, and no such range is 0.05 eV wide. Within that stretch it comes nearest at 1.78 eV, where ε is 2.7 + 18i along a, −0.45 + 18i along b and −4.2 + 27i along c."]}, "run_times": {"this_property": ["Our DFT code, r²SCAN single point with independent-particle optics (18 atoms, 192 k-points, 317 bands, k·p interpolation between the k-points): 2.0 min on 16 vCPUs (AMD EPYC)."]}}